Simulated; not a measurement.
{"formula": "CdS", "space_group": "I4/m", "property": "relaxed structure and formation energy", "method": {"name": "r²SCAN+rVV10", "program": "dft"}, "notes": ["A learned potential took the relaxation's first steps, and DFT finished it. No distortion of lower symmetry was looked for, except any that an order of spins or orbitals brings, so the crystal may be unstable against one.", "The hull is built from a list of measured and predicted phases of these elements, in the same method. Most of those were relaxed by a learned potential and then loosely by DFT, which in a few left the potential's cell as it was.", "The formation energy is relative to hcp Cd and orthorhombic S₈.", "The gap in r²SCAN+rVV10 is typically 20 to 30% too narrow, by our tests."], "caution": "Some of these results are doubtful; see the notes after them.", "values": {"formation_energy_eV_per_atom": -0.65, "energy_above_hull_meV_per_atom": 136, "cohesive_energy_eV_per_atom": 2.85, "band_gap_eV": 1.69, "gap_is_direct": true, "least_direct_gap_eV": 1.69, "density_g_per_cm3": 4.02, "volume_Å3_per_atom": 29.83, "magnetic_order": "none", "dimensions_of_bonding": 3, "is_polar": false, "nearest_neighbours_Å": {"Cd–S": 2.47}, "neighbours": {"Cd": "4 S (1 at 2.47, 2 at 2.55 and 1 at 2.62 Å) [CdS₄, with angles of 91, 110, 117 and 127°]", "S": "4 Cd (1 at 2.47, 2 at 2.55 and 1 at 2.62 Å)"}, "shortest_distances_of_other_pairs_Å": {"Cd–Cd": 3.61}, "lowest_mixture_of_other_formulas": [{"formula": "CdS2", "space_group": "Pa-3", "share_of_atoms": 0.5, "formation_energy_eV_per_atom": -0.504, "structure_is_from": "the Materials Project"}, {"formula": "Cd2S", "space_group": "P3m1", "share_of_atoms": 0.5, "formation_energy_eV_per_atom": -0.277, "structure_is_from": "the Materials Project"}], "energy_above_that_mixture_meV_per_atom": -260}, "measured": ["Measured on CdS (phase not stated): band gap 2.4 eV (bulk macrocrystals).", "Measured on CdS (hexagonal, P63mc): band gap 2.42 eV.", "Measured on CdS (wurtzite, zincblende): band gap 2.42 eV (300 K, direct).", "Measured on CdS (wurtzite, P63mc): band gap 2.42 eV (at Γ).", "Measured on CdS (phase not stated): band gap 2.3 eV (Pt-loaded photocatalyst).", "Measured on CdS (P63mc): band gap 2.42 eV.", "Measured on CdS (P63mc): cohesive energy 2.85 eV per atom (Born-Haber cycle).", "Measured on CdS (P63mc): cohesive energy 2.84 eV per atom (heats of formation).", "Measured on CdS (P63mc): cohesive energy 132 kcal/mol.", "Measured on CdS (greenockite, hexagonal, P63mc): density 4.82 g/cm³.", "Measured on CdS (P63mc): density 4.82 g/cm³ (300 K).", "Measured on CdS (P63mc): formation enthalpy -0.839 eV/atom (single crystal, 298 K).", "Measured on CdS (hexagonal, P63mc): formation enthalpy -161.9 kJ/mol.", "Measured on CdS (greenockite, P63mc): formation enthalpy -161.9 kJ/mol (298.15 K).", "Measured on CdS (F-43m): volume 24.81 Å³/atom (diffraction)."], "structure": {"cell": {"a": 10.696, "c": 4.172}, "sites": [["Cd", "8h", 0.1202, 0.2965, 0], ["S", "8h", 0.1102, 0.72, 0]], "relaxed_in": "r²SCAN+rVV10", "before_relaxation": {"source": "a calculated one from the Alexandria database", "space_group": "I4/m", "cell": {"a": 10.812, "c": 4.244}, "sites": [["Cd", "8h", 0.1187, 0.295, 0], ["S", "8h", 0.1125, 0.7178, 0]]}}, "notes_on_the_results": {"notes": ["In a separate calculation of its elastic constants at 0 K, a strain lowered the structure's energy, so it came out mechanically unstable. These values are for it undistorted.", "Through its 4 S, Cd shares edges with 2 Cd, and corners with 8 Cd (Cd–S–Cd 110 to 143°).", "The crystal lies 136 meV per atom above another structure of this formula, a measured one (COD 1011054) in space group P6_3mc. That structure has a formation energy of −0.786 eV per atom and 25.0 Å³ per atom, and is listed with 4 atoms in its primitive cell. On its own mesh of k-points, that structure's gap is 1.6 eV in r²SCAN+rVV10.", "No moments survive from a start with parallel spins.", "The band gap is direct, at Γ."], "on_the_method": {"known_error": "On compounds with a large volume per atom in our tests, it missed measured formation enthalpies by 0.06 eV per atom and volumes by 1.7% on average. Its competing phases and elements may have used any of our builds. Put on one zero, their energies agreed within 0.13 meV per atom in nine of ten, but about one magnetic run in fifty ended in another state."}}, "run_times": {"relaxation_and_ground_state": ["The learned potential PET-MAD, first guess at the structure, which DFT may not use (8 atoms): 13 s on 4 vCPUs (Intel Xeon).", "r²SCAN+rVV10 single point, 2 runs (8 atoms): 8 s (48 k-points, spin-polarised) and 9 s (160 k-points) on 4 vCPUs (AMD EPYC).", "r²SCAN+rVV10 relaxation (8 atoms, 48 k-points, 4 steps): 9 s on 4 vCPUs (AMD EPYC).", "r²SCAN+rVV10 single point with band energies, 2 runs (8 atoms, 48 k-points): 6 s (bands at 3 k-points) and 12 s (bands at 61 k-points) on 4 vCPUs (AMD EPYC).", "Together these used 3.8 vCPU-minutes."]}}